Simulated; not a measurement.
{"formula": "LaCoNiAs2", "space_group": "P4/nmm", "property": "orbital make-up of the electronic states", "method": {"name": "r²SCAN, with Löwdin's projections of the states", "program": "our DFT code", "known_error": "In our tests on 61 crystals, our DFT code and VASP agreed within 0.05 eV on a centre and 1 point on a share nine times in ten, but another choice of orbitals often changes a share by 10 to 60% of itself, and typically moves a centre by 0.1 eV, or by 0.3 for an early metal's d and 0.7 for a metal's p."}, "notes": ["Our DFT code projects the states on free atoms' orbitals, made orthogonal by Löwdin's method, and our own script averages over energy, so counts and shares are approximate.", "A shell's centre is the mean energy of the middle 80% of its filled states, over all its element's atoms, and its marks are the means around their 10% and 90% points. Its count includes its share of the bonds, so a formally empty shell has one too.", "Energies are from the Fermi level, and states are counted down to −12 eV, or −17 for La 5d, As 4s and As 4p. A shell may have gaps between its marks, so its centre is a mean and needn't be a level. Weight in a distant band can pull a mark far out, and the centre too.", "Densities of states are of both spins, and are converged to about 5%, except beside narrow peaks and in dips. Those at the Fermi level are averaged over about 0.1 eV, so beside a steep edge they take in its tail.", "The rest of the states lies in shells that aren't named, such as most elements' outer s, or in no orbital, as between the atoms. Most metals' empty p shells aren't projected on, so their neighbours' counts and shares take in part of that weight.", "The d shell of La is wide enough to take in part of the neighbours' states, so its weight in the filled states and at the Fermi level can be too high.", "The f shell of La is empty in the free atom, so its count is mixed in from other states, and its weight in the filled states and at the Fermi level depends much on the projection.", "The remaining notes are on the crystal's structure and ground state.", "r²SCAN puts the magnetic metals Cr, Fe and Co too low in energy beside many of their compounds, so one that has been made can seem unstable, most of all where that element is among its competing phases.", "r²SCAN can give a metal moments that are too large, or that the real one lacks, and can choose the wrong order."], "caution": "The crystal's structure or ground state is in some doubt; see the notes after the results.", "structure": {"origin_choice": 2, "cell": {"a": 4.23, "c": 9.474}, "sites": [["La", "2c", 0.25, 0.25, 0.2466], ["Co", "2a", 0.75, 0.25, 0], ["Ni", "2c", 0.25, 0.25, 0.6153], ["As", "2b", 0.75, 0.25, 0.5], ["As", "2c", 0.25, 0.25, 0.8747]], "relaxed_in": "r²SCAN", "starting_structure": "a calculated one from the Open Quantum Materials Database"}, "values": {"filled_shells": {"La 5d": {"electrons_per_atom": 2.3, "centre_eV": null, "lower_mark_eV": null, "upper_mark_eV": -0.5}, "La 4f": {"electrons_per_atom": 0.2, "centre_eV": -1.83, "lower_mark_eV": -5.2, "upper_mark_eV": -0.3}, "Co 3d": {"electrons_per_atom": 7.9, "centre_eV": -1.66, "lower_mark_eV": -3.7, "upper_mark_eV": -0.5}, "Ni 3d": {"electrons_per_atom": 8.8, "centre_eV": -2.24, "lower_mark_eV": -4.1, "upper_mark_eV": -1.1}, "As 4s": {"electrons_per_atom": 1.6, "centre_eV": -11.64, "lower_mark_eV": -12.9, "upper_mark_eV": -7.0}, "As 4p": {"electrons_per_atom": 3.7, "centre_eV": -4.08, "lower_mark_eV": -6.3, "upper_mark_eV": -1.3}}, "states_at_the_fermi_level_per_eV_per_atom": 0.57, "mean_states_per_eV_per_atom_in_ranges_from_the_fermi_level": {"−1.5 to 0 eV": 1.01, "−0.3 to 0 eV": 0.6, "0 to 0.3 eV": 0.42, "0 to 1.5 eV": 0.41}, "shares_at_the_fermi_level_percent": {"Co 3d": 34, "As 4p": 20, "Ni 3d": 18, "La 5d": 18, "La 4f": 3, "As 4s": 2, "the rest": 5}, "states_at_the_fermi_level_per_eV_per_atom_of_its_element": {"La 5d": 0.5, "La 4f": 0.096, "Co 3d": 0.96, "Ni 3d": 0.51, "As 4s": 0.035, "As 4p": 0.28}}, "ground_state": {"method": "r²SCAN", "program": "our DFT code", "energy_above_hull_meV_per_atom": 44, "magnetic_order": "ferromagnetic", "kind_of_order_is_decided_in_this_method": false}, "notes_on_the_results": {"notes": ["Part of La 5d lies far down, among the s bands, which pull its lower mark down to −9.7 eV, and can pull its centre too, which comes out at −3.11 eV, so neither is given as a value.", "Within 1.5 eV of the Fermi level the density of states, per eV and atom and averaged over about 0.1 eV, is highest (1.37) at −0.80 eV. It stays above half of that from −2.48 to −0.33 eV, which reaches beyond those 1.5 eV. Within 1.5 eV of the Fermi level it is lowest (0.25) at +0.35 eV.", "The remaining notes are on the crystal's structure and ground state.", "The magnetic order is undecided, since the lowest states are too close to rank with confidence."]}, "run_times": {"this_property": ["Our DFT code, r²SCAN single point with density of states (10 atoms, 324 k-points, 1,792-point k-mesh for the density of states, spin-polarised): 56 s on 16 vCPUs (AMD EPYC)."]}}